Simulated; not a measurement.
{"formula": "K4CuP2S8", "space_group": "P-1", "property": "relaxed structure and formation energy", "method": {"name": "r²SCAN+rVV10", "program": "dft"}, "notes": ["A learned potential took the relaxation's first steps, and DFT finished it. No distortion of lower symmetry was looked for, except any that an order of spins or orbitals brings, so the crystal may be unstable against one.", "The hull is built from a list of measured and predicted phases of these elements, in the same method. Most of those were relaxed by a learned potential and then loosely by DFT, which in a few left the potential's cell as it was.", "In our tests the cohesive energies of 22 transition metals missed by 0.4 eV per atom on average, and a compound carries its elements' errors in proportion.", "A label such as K1 counts that element's sites, in the structure's order.", "The formation energy is relative to bcc K, fcc Cu, black P (measured enthalpies usually start from red P or else from white P, which lies higher) and orthorhombic S₈.", "Our list of phases has no other structure of this formula, so none was compared.", "Its gap is called direct or indirect in the zone of the magnetic cell, which is twice as large as the crystal's primitive cell and folds its bands.", "Without a U, the gap in r²SCAN+rVV10 of a compound with moments on an open d shell can be several times too narrow.", "r²SCAN+rVV10 can choose the wrong magnetic order, or give one to a crystal that really has none."], "structure": {"cell": {"a": 6.388, "b": 6.734, "c": 8.931, "alpha": 87.93, "beta": 80.53, "gamma": 83.99}, "sites": [["K", "2i", 0.2521, 0.7798, 0.5209], ["K", "2i", 0.3074, 0.3358, 0.1429], ["Cu", "1a", 0, 0, 0], ["P", "2i", 0.1666, 0.2722, 0.7409], ["S", "2i", 0.1408, 0.8087, 0.188], ["S", "2i", 0.2071, 0.5385, 0.8219], ["S", "2i", 0.2431, 0.2611, 0.5119], ["S", "2i", 0.3269, 0.0451, 0.8542]], "relaxed_in": "r²SCAN+rVV10", "before_relaxation": {"source": "a calculated one from the Open Quantum Materials Database", "space_group": "P-1", "cell": {"a": 6.448, "b": 6.908, "c": 9.079, "alpha": 87.29, "beta": 81.53, "gamma": 84.65}, "sites": [["K", "2i", 0.2563, 0.779, 0.5191], ["K", "2i", 0.2927, 0.34, 0.1419], ["Cu", "1a", 0, 0, 0], ["P", "2i", 0.1705, 0.266, 0.7408], ["S", "2i", 0.1361, 0.8078, 0.1852], ["S", "2i", 0.2198, 0.5274, 0.8156], ["S", "2i", 0.2397, 0.2523, 0.5156], ["S", "2i", 0.3263, 0.0428, 0.8563]]}}, "values": {"formation_energy_eV_per_atom": -0.948, "energy_above_hull_meV_per_atom": 7, "cohesive_energy_eV_per_atom": 3.58, "band_gap_eV": 0.82, "gap_is_direct": false, "least_direct_gap_eV": 0.87, "density_g_per_cm3": 2.37, "volume_Å3_per_atom": 25.12, "magnetic_order": "antiferromagnetic", "kind_of_order_is_decided_in_this_method": true, "net_moment_μB_per_formula_unit": 0.0, "dimensions_of_bonding": 3, "is_polar": false, "nearest_neighbours_Å": {"P–S": 2.02, "Cu–S": 2.31, "K–S": 3.08}, "neighbours": {"K1": "7 S at 3.08 to 3.65 Å [2 more S at 4.15 to 4.20 Å]", "K2": "8 S (7 at 3.26 to 3.36 and 1 at 3.80 Å) and 1 Cu at 3.54 Å [1 more S at 4.26 Å]", "Cu": "4 S (2 at 2.31 and 2 at 2.32 Å) [CuS₄ square, angles 85 to 95°]", "P": "4 S (2 at 2.02 and 2 at 2.08 Å)", "S1": "1 P at 2.08 Å, 1 Cu at 2.32 Å (P–S–Cu 87°) and 3 K (1 at 3.16, 1 at 3.27 and 1 at 3.80 Å)", "S2": "1 P at 2.02 Å and 4 K at 3.08 to 3.36 Å", "S3": "1 P at 2.02 Å and 5 K at 3.17 to 3.50 Å", "S4": "1 P at 2.08 Å, 1 Cu at 2.31 Å (P–S–Cu 87°) and 3 K (1 at 3.27, 1 at 3.29 and 1 at 3.65 Å)"}, "shortest_distances_of_other_pairs_Å": {"K–P": 3.83}, "lowest_mixture_of_other_formulas": [{"formula": "K3CuP2S7", "space_group": "P2_1/c", "share_of_atoms": 0.578, "formation_energy_eV_per_atom": -0.892, "structure_is_from": "the Materials Project"}, {"formula": "K3PS4", "space_group": "Pnma", "share_of_atoms": 0.356, "formation_energy_eV_per_atom": -1.195, "structure_is_from": "the Materials Project"}, {"formula": "CuS2", "space_group": "Pnnm", "share_of_atoms": 0.067, "formation_energy_eV_per_atom": -0.214, "structure_is_from": "the Materials Project"}], "energy_above_that_mixture_meV_per_atom": 7}, "notes_on_the_results": {"notes": ["Through its 4 S, Cu shares edges with 2 P. Through its 4 S, P shares an edge with 1 Cu. That count leaves out K."], "on_the_method": {"known_error": "On compounds with a large volume per atom in our tests, it missed measured formation enthalpies by 0.06 eV per atom and volumes by 1.7% on average. Its competing phases and elements may have used any of our builds. Put on one zero, their energies agreed within 0.13 meV per atom in nine of ten, but about one magnetic run in fifty ended in another state."}}, "run_times": {"relaxation_and_ground_state": ["The learned potential PET-MAD, first guess at the structure, which DFT may not use (15 atoms): 21 s on 4 vCPUs (AMD EPYC).", "r²SCAN+rVV10 single point, 17 runs: from 4 s (15 atoms, 40 k-points, light settings) to 41 s (15 atoms, 144 k-points, spin-polarised) on 16 vCPUs, summing to 4.7 min.", "r²SCAN+rVV10 relaxation (15 atoms, 60 k-points, spin-polarised, 7 steps): 33 s on 16 vCPUs (Intel Xeon).", "r²SCAN+rVV10 single point with band energies, 2 runs (30 atoms, 60 k-points, spin-polarised): 1.8 min (bands at 81 k-points) and 2.7 min (bands at 132 k-points) on 16 vCPUs (Intel Xeon).", "Together these used 2.6 vCPU-hours."]}}